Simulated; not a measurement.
{"formula": "Hg2CdS3", "space_group": "Cc", "property": "surface energy and band edges", "of": {"face": "(1 3 -3)", "terminations": ["Hg2CdS3, with Hg2CdS3 at 2.08 Å beneath it as cut", "Hg2CdS3, with Hg2CdS3 at 2.08 Å beneath it as cut"]}, "method": {"name": "r²SCAN+rVV10 on a slab, with HSE06 for the band edges that are marked so", "program": "dft", "known_error": "In our tests on ten faces, ionisation energies were on average 0.4 eV off in HSE06 and 0.8 in r²SCAN, and up to 1.1 and 1.7 too low (MgO), and seven faces' affinities 0.3 and 0.4 eV off on average, and up to 0.9 and 1.2; the surface energy is untested."}, "notes": ["The cut breaks 5.5 Hg–S (2.55 Å) and 2.7 Cd–S (2.53 Å) bonds per nm², for the two new faces together.", "The slab's two sides end in the same planes, but their atoms may lie differently, so its energy and stress are their means, and any pair of numbers has one for each.", "The slab is bare and stoichiometric. A learned potential (PET-OMat) chose its cut and starting positions, from which r²SCAN+rVV10 relaxed it, with its middle held. A reconstruction may have been missed.", "The values leave out spin–orbit coupling."], "caution": "The crystal's structure or ground state is in some doubt; see the notes after the results.", "structure": {"cell": {"a": 7.2, "b": 12.468, "c": 7.207, "beta": 109.52}, "sites": [["Hg", "4a", 0.0004, 0.0831, -0.0008], ["Hg", "4a", 0, 0.2507, 0.5], ["Cd", "4a", 0.4993, 0.0834, 0.4988], ["S", "4a", 0.3727, 0.4163, 0.1234], ["S", "4a", 0.3766, 0.0818, 0.1264], ["S", "4a", 0.3762, 0.249, 0.624]], "relaxed_in": "r²SCAN+rVV10", "starting_structure": "a calculated one from the Alexandria database", "slab": {"atoms": 96, "thickness_A": 16.6, "surface_cell": {"a": 12.47, "b": 12.47, "gamma": 70.6}}}, "values": {"mean_surface_energy_J_per_m2": 0.44, "ionisation_energy_eV": [5.98, 5.97], "electron_affinity_eV": [5.65, 5.64], "ionisation_energy_hse06_eV": [6.31, 6.3], "electron_affinity_hse06_eV": [5.36, 5.35], "mean_tensile_surface_stress_averaged_over_directions_N_per_m": 0.2, "outer_atoms_move_out_from_slab_middle_A": [{"S": 0.18, "Hg": -0.53, "Cd": -0.52}, {"S": 0.18, "Hg": -0.53, "Cd": -0.51}]}, "ground_state": {"method": "r²SCAN+rVV10", "program": "dft", "energy_above_hull_meV_per_atom": 32, "magnetic_order": "none"}, "notes_on_the_results": {"notes": ["The remaining notes are on the crystal's structure and ground state.", "In r²SCAN+rVV10, a gap as narrow as this crystal's is often half the real one, or less."]}, "run_times": {"this_property": ["The learned potential PET-OMat, first guess at the structure, which DFT may not use (12 atoms): 15 s on 4 vCPUs (AMD EPYC).", "The learned potential PET-OMat, screening and relaxations of candidate slabs, 4 runs (at most 128 atoms): from 53 s (1 face) to 6.0 min (15 faces) on 16 vCPUs, summing to 8.8 min.", "r²SCAN+rVV10 single point, 20 runs: from 16 s (12 atoms, 153 k-points) to 4.1 min (36 atoms, 64 k-points, cell with vacuum) on 16 vCPUs (AMD EPYC), summing to 29 min.", "r²SCAN+rVV10 single point, 2 runs (12 atoms, 96 k-points): 46 to 66 s each on 4 vCPUs.", "r²SCAN+rVV10 relaxation in a fixed cell, 7 runs (cell with vacuum): from 33 s (24 atoms, 16 k-points, 4 steps) to 4.5 min (96 atoms, 8 k-points, 7 steps) on 16 vCPUs (AMD EPYC), summing to 13 min.", "r²SCAN+rVV10 single point with band energies, 3 runs (cell with vacuum): from 88 s (36 atoms, 16 k-points, bands at 20 k-points) to 7.2 min (96 atoms, 9 k-points, bands at 14 k-points) on 16 vCPUs (AMD EPYC), summing to 14 min.", "r²SCAN+rVV10 single point with band energies, 2 runs (12 atoms, bands at 1 k-point): 24 s (4×4×4 k-mesh) and 26 s (63 k-points) on 4 vCPUs (AMD EPYC).", "HSE06 single point (12 atoms, 63 k-points): 34 s on 16 vCPUs (AMD EPYC).", "HSE06 single point, 2 runs (cell with vacuum): 11 min (24 atoms, 9 k-points) and 58 min (60 atoms, 3 k-points) on 16 vCPUs (AMD EPYC).", "HSE06 single point (60 atoms, 4 k-points, cell with vacuum): 77 min on 32 vCPUs (AMD EPYC).", "Together these used 77 vCPU-hours.", "These runs were for 6 cuts of its faces together."]}}